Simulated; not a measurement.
{"formula": "CuNiMnO4", "space_group": "Imma", "property": "magnetic ground state among collinear orders", "method": {"name": "r²SCAN+U (U = 3 eV on Cu, 2.4 eV on Ni and 1.7 eV on Mn)", "program": "dft", "known_error": "On oxides and halides with a U in our tests, it told rightly whether a magnet has a net moment or is an antiferromagnet in 158 of 184, missed measured ordered moments by 0.3 μB on average, and gave an order to 10 of 11 that really have none. Its competing phases and elements may have used any of our builds. Put on one zero, their energies agreed within 0.13 meV per atom in nine of ten, but about one magnetic run in fifty ended in another state."}, "notes": ["The moments are spins alone, and a site's is that within a sphere whose radius is about 0.4 of its atom's shortest bond.", "A label such as O1 counts that element's sites, in the structure's order.", "In our tests on ten oxides and oxychlorides of divalent Cu, the gap in r²SCAN with a U missed measured ones by 0.4 eV on average, and was from 1.0 too narrow to 0.4 too wide.", "Where Cu is beyond divalent, the gap and the moments can be false: r²SCAN with a U gave both to LaCuO₃, whose films are paramagnetic metals (Wang et al., arXiv:2504.07369, 2025)."], "caution": "Some of these results are doubtful; see the notes after them.", "values": {"magnetic_order": "antiferromagnetic", "kind_of_order_is_decided_in_this_method": false, "net_moment_μB_per_formula_unit": 0.0, "site_moments_μB": {"Cu": [0.62, -0.62], "Ni": [1.64, -1.64], "Mn": [2.66, -2.66], "O1": [0.12, -0.12], "O2": [0.07, -0.07, 0.0]}, "list_of_orders": [{"order": "Cu opposed to Ni and Mn (spins opposed in none of the Mn–Mn pairs at 2.85 Å, none of the Ni–Ni pairs at 2.91 Å, none of the Mn–Ni pairs at 2.96 Å, all of the Cu–Ni pairs at 3.33 Å and none of the Cu–Cu pairs at 3.44 Å)", "energy_meV_per_magnetic_atom": -55}, {"order": "the ground state's order (spins opposed in none of the Mn–Mn pairs at 2.85 Å, all of the Ni–Ni pairs at 2.91 Å, half of the Mn–Ni pairs at 2.96 Å, half of the Cu–Ni pairs at 3.33 Å and all of the Cu–Cu pairs at 3.44 Å)", "energy_meV_per_magnetic_atom": -55}, {"order": "spins opposed in none of the Mn–Mn pairs at 2.85 Å, none of the Ni–Ni pairs at 2.91 Å, half of the Mn–Ni pairs at 2.96 Å, half of the Cu–Ni pairs at 3.33 Å and all of the Cu–Cu pairs at 3.44 Å", "energy_meV_per_magnetic_atom": -52}, {"order": "spins opposed in all of the Mn–Mn pairs at 2.85 Å, none of the Ni–Ni pairs at 2.91 Å, half of the Mn–Ni pairs at 2.96 Å, all of the Cu–Ni pairs at 3.33 Å and none of the Cu–Cu pairs at 3.44 Å", "energy_meV_per_magnetic_atom": -48}, {"order": "parallel spins", "energy_meV_per_magnetic_atom": 0}]}, "structure": {"cell": {"a": 5.828, "b": 5.712, "c": 8.551}, "sites": [["Cu", "4e", 0, 0.25, 0.6435], ["Ni", "4c", 0.25, 0.25, 0.25], ["Mn", "4a", 0, 0, 0], ["O", "8h", 0, 0.0091, 0.2213], ["O", "8i", 0.2207, 0.25, 0.0069]], "relaxed_in": "r²SCAN+U (U = 3 eV on Cu, 2.4 eV on Ni and 1.7 eV on Mn)", "starting_structure": "a calculated one, made by putting other elements into a structure from the Materials Project or the Crystallography Open Database and relaxing it with the learned potential PET-OMat"}, "ground_state": {"method": "r²SCAN+U", "program": "dft", "energy_above_hull_meV_per_atom": 50}, "notes_on_the_results": {"notes": ["By their coarse meshes of k-points, the list's energies can be several meV off.", "The magnetic order is undecided, since the lowest states are too close to rank with confidence. One of them has a net moment of 4.0 μB per formula unit, and the values are for another. Spins are parallel out to 2.86 Å, and opposed in all of the Ni–Ni pairs at 2.91 Å and in half of the Mn–Ni pairs at 2.95 Å.", "This is the lowest state found from 28 collinear starts. The list's distances and energies, per Cu or Ni or Mn atom, are from rougher runs with fewer k-points, on the structure relaxed from parallel spins. With the two compared states relaxed and with the full k-points, this state lies 57 meV per Cu or Ni or Mn atom below parallel spins. The order that is lowest in the list ends 0.6 meV per Cu or Ni or Mn atom above this one. The gap depends on the order: in r²SCAN+U and on the same k-points, another state, with a net moment of 4.0 μB per formula unit, has a gap that is 0.69 eV narrower. The list leaves out further states, from −52 up.", "By our own fit to the orders' energies, the couplings compete. So a non-collinear order, which this search leaves out, may be lower.", "In its magnetic order, a distortion shifts atoms by up to 0.04 Å, which is averaged out in the structure that is given. Before that averaging, Cu has 4 O (2 at 1.88, 1 at 2.05 and 1 at 2.10 Å).", "The electrons with a U may settle in several states, and this is the lowest that a search found in this cell."]}}